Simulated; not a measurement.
{"material": "amorphous SmYO₃ on 4H-SiC", "family": "amorphous insulators on GaN and silicon carbide", "design": {"channel": "4H-SiC", "host": "Y", "guest": "Sm", "share": 0.5, "nitrogen": 0}, "what": "one periodic stack of amorphous SmYO₃ and 4H-SiC(0001), with two interfaces", "formula": "Sm18Y18C120H24O66Si120", "method": "Quenched from the melt with the learned potential PET-MAD, and partly relaxed in r²SCAN (our DFT code) with the channel's inner planes held. The barriers use this stack's line-up, HSE06 edges for the channel, and dielectric-dependent PBE0 edges for the vibrating glass. The channel is two mirrored halves, whose backs are capped with hydrogen and face each other across a gap.", "check_against_measurements": {"summary": "Barriers for holes were compared with 18 photoemission values from three groups, mostly of simple oxides on GaN. A change of insulator within one group's values was 0.63 eV off, against 1.03 eV for predicting no change, but among the metal oxides alone it was hardly better than predicting no change. Barriers for electrons failed the same check (1.6 eV off, no better than no change), and oxynitrides, the interface's own dipole and the other properties are unchecked.", "properties": {"barrier for holes": {"bar": "missed, with an error in a change of 0.63 eV, where 0.5 was allowed and predicting no change gives 1.03", "least_change_taken_as_resolved": "0.65 eV"}}, "failed": {"barrier for electrons": "an error in a change of 1.63 eV, against a bar of 0.50 and 1.60 for predicting no change"}}, "known_limit": "Against 12 measured cases on GaN and SiC, ten of this method's conduction edges were within about 0.8 eV, as often high as low. MgO's was about 3 eV too low, and that of an oxide of Al and Ti 1.5 eV too high. So a change in the barrier for electrons between insulators was no better than predicting none. Where our DFT code holds a lanthanide's 4f shell in the core, it uses pslibrary's PAW files with an added f projector. That projector was set by agreement with VASP, so a repeat in VASP isn't wholly independent.", "caveats": ["The learned potential treated Sm as Y. DFT has Sm with its 4f shell in the core, so the edges leave out any 4f levels.", "By our own rule, a cell is partly crystallised if its cations' strongest Bragg peak is over half a perfect crystal's. Glassy ones have 0.15 to 0.4 of it, and some lie between.", "The hybrid's gaps of these glasses can miss those of real films by about 2 eV either way. Silica's is 9.9 eV against a measured 8.9 (Afanas'ev and Stesmans, 2000), and MgO's barriers on GaN are 2.3 eV for holes and 0.1 for electrons, against a measured 1.2 and 2.8 (Supardan and colleagues, 2019)."], "caution": "Some of these results are doubtful; see the notes after them.", "quench_ps": 13.8, "partly_crystallised": false, "strongest_bragg_peak_of_the_cations": 0.498, "barriers_ev": {"electrons": -0.619, "holes": 2.91}, "r2scan_gap_at_one_k_point_ev": 1.95, "largest_force_left_ev_angstrom": 0.446, "structure_from_learned_potential": {"lattice_angstrom": [[9.228, 5.328, 0.0], [-9.228, 5.328, 0.0], [0.0, 0.0, 45.185]], "sites_fractional": [["Si", 0.0002, 0.4949, 0.6069], ["Si", 0.1643, 0.8327, 0.6054], ["Si", 0.0015, 0.0041, 0.606], ["Si", 0.17, 0.3334, 0.6069], ["Si", 0.3318, 0.6656, 0.6081], ["Si", 0.3326, 0.1668, 0.6056], ["Si", 0.5023, 0.4998, 0.6082], ["Si", 0.6708, 0.8352, 0.6064], ["Si", 0.4961, 0.996, 0.6069], ["Si", 0.6679, 0.3334, 0.6066], ["Si", 0.8349, 0.6671, 0.6058], ["Si", 0.8331, 0.1653, 0.6069], ["C", 0.1656, 0.6648, 0.593], ["C", 0.3326, 0.9993, 0.5924], ["C", 0.1683, 0.1684, 0.5919], ["C", 0.3359, 0.501, 0.5937], ["C", 0.4999, 0.8316, 0.5934], ["C", 0.5013, 0.334, 0.593], ["C", 0.6669, 0.6656, 0.593], ["C", 0.8339, 0.0013, 0.5921], ["C", 0.665, 0.1645, 0.5933], ["C", 0.8352, 0.4994, 0.5929], ["C", 0.9994, 0.8346, 0.5922], ["C", 0.0012, 0.3306, 0.5928], ["Si", 0.1665, 0.666, 0.551], ["Si", 0.3333, 0.9999, 0.5507], ["Si", 0.1668, 0.1672, 0.5506], ["Si", 0.334, 0.5004, 0.5514], ["Si", 0.4998, 0.8329, 0.5512], ["Si", 0.5003, 0.3338, 0.551], ["Si", 0.6662, 0.6662, 0.551], ["Si", 0.8333, 0.0004, 0.5507], ["Si", 0.6662, 0.166, 0.5511], ["Si", 0.8338, 0.4999, 0.5509], ["Si", 0.9997, 0.8335, 0.5506], ["Si", 0.0003, 0.3327, 0.551], ["C", 0.1667, 0.5, 0.537], ["C", 0.3333, 0.8333, 0.537], ["C", 0.1667, 1.0, 0.537], ["C", 0.3333, 0.3333, 0.537], ["C", 0.5, 0.6667, 0.537], ["C", 0.5, 0.1667, 0.537], ["C", 0.6667, 0.5, 0.537], ["C", 0.8333, 0.8333, 0.537], ["C", 0.6667, 1.0, 0.537], ["C", 0.8333, 0.3333, 0.537], ["C", 0.0, 0.6667, 0.537], ["C", 0.0, 0.1667, 0.537], ["Si", 0.1667, 0.5, 0.495], ["Si", 0.3333, 0.8333, 0.495], ["Si", 0.1667, 1.0, 0.495], ["Si", 0.3333, 0.3333, 0.495], ["Si", 0.5, 0.6667, 0.495], ["Si", 0.5, 0.1667, 0.495], ["Si", 0.6667, 0.5, 0.495], ["Si", 0.8333, 0.8333, 0.495], ["Si", 0.6667, 1.0, 0.495], ["Si", 0.8333, 0.3333, 0.495], ["Si", 0.0, 0.6667, 0.495], ["Si", 0.0, 0.1667, 0.495], ["C", 0.1667, 0.6667, 0.4811], ["C", 0.3333, 0.0, 0.4811], ["C", 0.1667, 0.1667, 0.4811], ["C", 0.3333, 0.5, 0.4811], ["C", 0.5, 0.8333, 0.4811], ["C", 0.5, 0.3333, 0.4811], ["C", 0.6667, 0.6667, 0.4811], ["C", 0.8333, 0.0, 0.4811], ["C", 0.6667, 0.1667, 0.4811], ["C", 0.8333, 0.5, 0.4811], ["C", 0.0, 0.8333, 0.4811], ["C", 0.0, 0.3333, 0.4811], ["Si", 0.1667, 0.6667, 0.4393], ["Si", 0.3333, 0.0, 0.4393], ["Si", 0.1667, 0.1667, 0.4393], ["Si", 0.3333, 0.5, 0.4393], ["Si", 0.5, 0.8333, 0.4393], ["Si", 0.5, 0.3333, 0.4393], ["Si", 0.6667, 0.6667, 0.4393], ["Si", 0.8333, 0.0, 0.4393], ["Si", 0.6667, 0.1667, 0.4393], ["Si", 0.8333, 0.5, 0.4393], ["Si", 0.0, 0.8333, 0.4393], ["Si", 0.0, 0.3333, 0.4393], ["C", 1.0, 0.5, 0.4255], ["C", 0.1667, 0.8333, 0.4255], ["C", 0.0, 0.0, 0.4255], ["C", 0.1667, 0.3333, 0.4255], ["C", 0.3333, 0.6667, 0.4255], ["C", 0.3333, 0.1667, 0.4255], ["C", 0.5, 0.5, 0.4255], ["C", 0.6667, 0.8333, 0.4255], ["C", 0.5, 1.0, 0.4255], ["C", 0.6667, 0.3333, 0.4255], ["C", 0.8333, 0.6667, 0.4255], ["C", 0.8333, 0.1667, 0.4255], ["Si", 1.0, 0.5, 0.3836], ["Si", 0.1667, 0.8333, 0.3836], ["Si", 0.0, 0.0, 0.3836], ["Si", 0.1667, 0.3333, 0.3836], ["Si", 0.3333, 0.6667, 0.3836], ["Si", 0.3333, 0.1667, 0.3836], ["Si", 0.5, 0.5, 0.3836], ["Si", 0.6667, 0.8333, 0.3836], ["Si", 0.5, 1.0, 0.3836], ["Si", 0.6667, 0.3333, 0.3836], ["Si", 0.8333, 0.6667, 0.3836], ["Si", 0.8333, 0.1667, 0.3836], ["C", 0.1667, 0.6667, 0.3696], ["C", 0.3333, 0.0, 0.3696], ["C", 0.1667, 0.1667, 0.3696], ["C", 0.3333, 0.5, 0.3696], ["C", 0.5, 0.8333, 0.3696], ["C", 0.5, 0.3333, 0.3696], ["C", 0.6667, 0.6667, 0.3696], ["C", 0.8333, 0.0, 0.3696], ["C", 0.6667, 0.1667, 0.3696], ["C", 0.8333, 0.5, 0.3696], ["C", 0.0, 0.8333, 0.3696], ["C", 0.0, 0.3333, 0.3696], ["H", 0.1667, 0.6667, 0.346], ["H", 0.3333, 0.0, 0.346], ["H", 0.1667, 0.1667, 0.346], ["H", 0.3333, 0.5, 0.346], ["H", 0.5, 0.8333, 0.346], ["H", 0.5, 0.3333, 0.346], ["H", 0.6667, 0.6667, 0.346], ["H", 0.8333, 0.0, 0.346], ["H", 0.6667, 0.1667, 0.346], ["H", 0.8333, 0.5, 0.346], ["H", 0.0, 0.8333, 0.346], ["H", 0.0, 0.3333, 0.346], ["Si", 0.9975, 0.4961, 0.9992], ["Si", 0.1694, 0.8352, 0.9984], ["Si", 0.9998, 0.0023, 0.9996], ["Si", 0.1734, 0.3378, 0.9998], ["Si", 0.3301, 0.6682, 0.0003], ["Si", 0.3304, 0.1616, 0.9992], ["Si", 0.5022, 0.5097, 0.0009], ["Si", 0.6647, 0.8338, 0.9991], ["Si", 0.5065, 0.0039, 0.9987], ["Si", 0.6634, 0.3379, 0.0005], ["Si", 0.8385, 0.6656, 0.9995], ["Si", 0.8373, 0.1709, 0.0005], ["C", 0.1624, 0.6666, 0.0134], ["C", 0.3362, 0.9996, 0.0131], ["C", 0.1671, 0.1664, 0.0135], ["C", 0.3349, 0.5043, 0.0147], ["C", 0.5004, 0.8352, 0.0135], ["C", 0.4947, 0.3347, 0.0133], ["C", 0.6726, 0.6707, 0.0137], ["C", 0.8325, 0.0004, 0.0134], ["C", 0.669, 0.1714, 0.0136], ["C", 0.8335, 0.4996, 0.0142], ["C", 0.0028, 0.8361, 0.0128], ["C", 0.0047, 0.3354, 0.0141], ["Si", 0.1656, 0.6667, 0.0553], ["Si", 0.3338, 0.9996, 0.0552], ["Si", 0.1667, 0.1665, 0.0555], ["Si", 0.3334, 0.5007, 0.0559], ["Si", 0.5002, 0.8339, 0.0554], ["Si", 0.4985, 0.3333, 0.0555], ["Si", 0.668, 0.6676, 0.0555], ["Si", 0.833, 0.9998, 0.0554], ["Si", 0.6669, 0.1673, 0.0555], ["Si", 0.8336, 0.5, 0.0557], ["Si", 0.0007, 0.8338, 0.0552], ["Si", 0.0011, 0.3341, 0.0556], ["C", 0.1667, 0.5, 0.0695], ["C", 0.3333, 0.8333, 0.0695], ["C", 0.1667, 1.0, 0.0695], ["C", 0.3333, 0.3333, 0.0695], ["C", 0.5, 0.6667, 0.0695], ["C", 0.5, 0.1667, 0.0695], ["C", 0.6667, 0.5, 0.0695], ["C", 0.8333, 0.8333, 0.0695], ["C", 0.6667, 1.0, 0.0695], ["C", 0.8333, 0.3333, 0.0695], ["C", 0.0, 0.6667, 0.0695], ["C", 0.0, 0.1667, 0.0695], ["Si", 0.1667, 0.5, 0.1114], ["Si", 0.3333, 0.8333, 0.1114], ["Si", 0.1667, 1.0, 0.1114], ["Si", 0.3333, 0.3333, 0.1114], ["Si", 0.5, 0.6667, 0.1114], ["Si", 0.5, 0.1667, 0.1114], ["Si", 0.6667, 0.5, 0.1114], ["Si", 0.8333, 0.8333, 0.1114], ["Si", 0.6667, 1.0, 0.1114], ["Si", 0.8333, 0.3333, 0.1114], ["Si", 0.0, 0.6667, 0.1114], ["Si", 0.0, 0.1667, 0.1114], ["C", 0.1667, 0.6667, 0.1254], ["C", 0.3333, 0.0, 0.1254], ["C", 0.1667, 0.1667, 0.1254], ["C", 0.3333, 0.5, 0.1254], ["C", 0.5, 0.8333, 0.1254], ["C", 0.5, 0.3333, 0.1254], ["C", 0.6667, 0.6667, 0.1254], ["C", 0.8333, 0.0, 0.1254], ["C", 0.6667, 0.1667, 0.1254], ["C", 0.8333, 0.5, 0.1254], ["C", 0.0, 0.8333, 0.1254], ["C", 0.0, 0.3333, 0.1254], ["Si", 0.1667, 0.6667, 0.1672], ["Si", 0.3333, 0.0, 0.1672], ["Si", 0.1667, 0.1667, 0.1672], ["Si", 0.3333, 0.5, 0.1672], ["Si", 0.5, 0.8333, 0.1672], ["Si", 0.5, 0.3333, 0.1672], ["Si", 0.6667, 0.6667, 0.1672], ["Si", 0.8333, 0.0, 0.1672], ["Si", 0.6667, 0.1667, 0.1672], ["Si", 0.8333, 0.5, 0.1672], ["Si", 0.0, 0.8333, 0.1672], ["Si", 0.0, 0.3333, 0.1672], ["C", 1.0, 0.5, 0.181], ["C", 0.1667, 0.8333, 0.181], ["C", 0.0, 0.0, 0.181], ["C", 0.1667, 0.3333, 0.181], ["C", 0.3333, 0.6667, 0.181], ["C", 0.3333, 0.1667, 0.181], ["C", 0.5, 0.5, 0.181], ["C", 0.6667, 0.8333, 0.181], ["C", 0.5, 1.0, 0.181], ["C", 0.6667, 0.3333, 0.181], ["C", 0.8333, 0.6667, 0.181], ["C", 0.8333, 0.1667, 0.181], ["Si", 1.0, 0.5, 0.2229], ["Si", 0.1667, 0.8333, 0.2229], ["Si", 0.0, 0.0, 0.2229], ["Si", 0.1667, 0.3333, 0.2229], ["Si", 0.3333, 0.6667, 0.2229], ["Si", 0.3333, 0.1667, 0.2229], ["Si", 0.5, 0.5, 0.2229], ["Si", 0.6667, 0.8333, 0.2229], ["Si", 0.5, 1.0, 0.2229], ["Si", 0.6667, 0.3333, 0.2229], ["Si", 0.8333, 0.6667, 0.2229], ["Si", 0.8333, 0.1667, 0.2229], ["C", 0.1667, 0.6667, 0.2369], ["C", 0.3333, 0.0, 0.2369], ["C", 0.1667, 0.1667, 0.2369], ["C", 0.3333, 0.5, 0.2369], ["C", 0.5, 0.8333, 0.2369], ["C", 0.5, 0.3333, 0.2369], ["C", 0.6667, 0.6667, 0.2369], ["C", 0.8333, 0.0, 0.2369], ["C", 0.6667, 0.1667, 0.2369], ["C", 0.8333, 0.5, 0.2369], ["C", 0.0, 0.8333, 0.2369], ["C", 0.0, 0.3333, 0.2369], ["H", 0.1667, 0.6667, 0.2605], ["H", 0.3333, 0.0, 0.2605], ["H", 0.1667, 0.1667, 0.2605], ["H", 0.3333, 0.5, 0.2605], ["H", 0.5, 0.8333, 0.2605], ["H", 0.5, 0.3333, 0.2605], ["H", 0.6667, 0.6667, 0.2605], ["H", 0.8333, 0.0, 0.2605], ["H", 0.6667, 0.1667, 0.2605], ["H", 0.8333, 0.5, 0.2605], ["H", 0.0, 0.8333, 0.2605], ["H", 0.0, 0.3333, 0.2605], ["Sm", 0.8505, 0.8985, 0.7959], ["O", 0.8355, 0.6683, 0.6423], ["O", 0.141, 0.6829, 0.7577], ["Y", 0.5748, 0.0714, 0.8032], ["O", 0.9099, 0.4573, 0.8025], ["O", 0.3911, 0.8385, 0.8066], ["Y", 0.2437, 0.3754, 0.8681], ["Y", 0.5165, 0.7809, 0.6747], ["O", 0.5228, 0.2548, 0.7975], ["Sm", 0.0094, 0.309, 0.6751], ["O", 0.9002, 0.4677, 0.9025], ["O", 0.6579, 0.8245, 0.9626], ["O", 0.5075, 0.5309, 0.9647], ["O", 0.7079, 0.4765, 0.8498], ["O", 0.707, 0.4764, 0.7485], ["O", 0.3301, 0.8321, 0.6967], ["O", 0.1281, 0.5047, 0.7043], ["O", 0.9681, 0.7988, 0.8986], ["O", 0.1745, 0.9604, 0.8201], ["O", 0.4282, 0.6741, 0.7481], ["Sm", 0.3633, 0.9842, 0.9313], ["O", 0.8983, 0.7228, 0.7949], ["O", 0.6744, 0.3382, 0.6429], ["O", 0.3205, 0.6662, 0.9648], ["O", 0.6686, 0.6893, 0.6935], ["Sm", 0.079, 0.0525, 0.7354], ["Y", 0.1205, 0.6596, 0.6737], ["Y", 0.0997, 0.7383, 0.8024], ["O", 0.0154, 0.3142, 0.8473], ["Sm", 0.023, 0.189, 0.9353], ["O", 0.4349, 0.4279, 0.7218], ["Y", 0.053, 0.651, 0.9302], ["O", 0.5206, 0.0146, 0.9625], ["O", 0.6482, 0.9765, 0.6997], ["Sm", 0.6282, 0.6489, 0.7403], ["O", 0.484, 0.2149, 0.6928], ["Sm", 0.7767, 0.6988, 0.8692], ["O", 0.3535, 0.602, 0.8492], ["Sm", 0.3141, 0.7827, 0.8622], ["O", 0.0769, 0.1483, 0.8886], ["O", 0.7766, 0.0758, 0.793], ["Sm", 0.508, 0.2542, 0.7411], ["O", 0.3268, 0.6674, 0.6443], ["Sm", 0.4529, 0.6615, 0.9312], ["O", 0.4843, 0.988, 0.6435], ["Sm", 0.5193, 0.2315, 0.8642], ["Y", 0.4114, 0.6336, 0.8021], ["O", 0.8557, 0.6657, 0.963], ["O", 0.8491, 0.1808, 0.9646], ["O", 0.813, 0.283, 0.7058], ["O", 0.2962, 0.7525, 0.9098], ["Sm", 0.2968, 0.9993, 0.6739], ["Y", 0.7654, 0.2862, 0.9335], ["Y", 0.7677, 0.0923, 0.7391], ["Y", 0.3596, 0.8354, 0.7435], ["O", 0.8291, 0.1493, 0.9079], ["O", 0.8692, 0.9108, 0.8467], ["Sm", 0.8859, 0.8494, 0.6727], ["Y", 0.7184, 0.4964, 0.7988], ["O", 0.1753, 0.8393, 0.9615], ["O", 0.3268, 0.1469, 0.9622], ["O", 0.6606, 0.7285, 0.9029], ["O", 0.3266, 0.167, 0.6418], ["O", 0.8311, 0.1706, 0.6434], ["O", 0.3208, 0.2405, 0.8487], ["O", 0.9931, 0.0058, 0.9625], ["Y", 0.0014, 0.29, 0.7968], ["O", 0.0043, 0.4812, 0.6431], ["O", 0.1875, 0.3372, 0.9639], ["O", 0.3663, 0.4423, 0.9083], ["O", 0.1386, 0.2415, 0.7056], ["O", 0.2498, 0.41, 0.7887], ["O", 0.094, 0.9377, 0.6977], ["Y", 0.3389, 0.3247, 0.6748], ["O", 0.1603, 0.8338, 0.6416], ["Y", 0.1263, 0.9903, 0.8663], ["O", 0.6223, 0.6593, 0.7926], ["Sm", 0.8503, 0.1011, 0.865], ["O", 0.6721, 0.1607, 0.8483], ["O", 0.6833, 0.8406, 0.6424], ["Y", 0.4585, 0.3455, 0.9391], ["O", 0.9812, 0.4822, 0.9629], ["O", 0.0927, 0.6729, 0.8497], ["O", 0.5054, 0.4916, 0.6451], ["Sm", 0.7023, 0.5038, 0.6756], ["Sm", 0.9365, 0.4926, 0.736], ["O", 0.9846, 0.3125, 0.7507], ["Y", 0.6532, 0.1545, 0.6723], ["O", 0.2866, 0.1056, 0.754], ["Sm", 0.8291, 0.8155, 0.9375], ["O", 0.3333, 0.9985, 0.8785], ["O", 0.0017, 0.0124, 0.6416], ["O", 0.8303, 0.9099, 0.7443], ["O", 0.1786, 0.3342, 0.6435], ["O", 0.5421, 0.23, 0.9112], ["Sm", 0.235, 0.4381, 0.738], ["O", 0.9142, 0.605, 0.6969], ["Y", 0.2737, 0.1741, 0.8004], ["Y", 0.9109, 0.4506, 0.8546], ["O", 0.554, 0.0666, 0.7534], ["O", 0.6508, 0.3496, 0.9647], ["O", 0.051, 0.1062, 0.7851]]}, "structure_after_r2scan": {"lattice_angstrom": [[9.228, 5.328, 0.0], [-9.228, 5.328, 0.0], [0.0, 0.0, 45.185]], "sites_fractional": [["Si", 0.9989, 0.4943, 0.6069], ["Si", 0.163, 0.8289, 0.6052], ["Si", 0.0009, 0.005, 0.6062], ["Si", 0.1715, 0.3335, 0.6057], ["Si", 0.3305, 0.6637, 0.6077], ["Si", 0.3312, 0.1653, 0.6052], ["Si", 0.501, 0.4984, 0.6072], ["Si", 0.6673, 0.8326, 0.6053], ["Si", 0.4956, 0.9943, 0.6069], ["Si", 0.6665, 0.3319, 0.606], ["Si", 0.8345, 0.6693, 0.6067], ["Si", 0.8303, 0.1637, 0.6055], ["C", 0.1644, 0.6624, 0.5927], ["C", 0.3316, 0.9973, 0.5927], ["C", 0.1675, 0.1674, 0.5915], ["C", 0.3357, 0.5009, 0.5929], ["C", 0.4978, 0.8304, 0.593], ["C", 0.5001, 0.3323, 0.5926], ["C", 0.6665, 0.6648, 0.5927], ["C", 0.8325, 0.9996, 0.5918], ["C", 0.6629, 0.1633, 0.5927], ["C", 0.8342, 0.5002, 0.5934], ["C", 0.9994, 0.8351, 0.5927], ["C", 0.0007, 0.3301, 0.5928], ["Si", 0.1662, 0.6655, 0.5509], ["Si", 0.3332, 0.9996, 0.5508], ["Si", 0.1666, 0.1667, 0.5504], ["Si", 0.3341, 0.5005, 0.551], ["Si", 0.4992, 0.8327, 0.551], ["Si", 0.5001, 0.3334, 0.5508], ["Si", 0.6664, 0.6659, 0.5509], ["Si", 0.8333, 0.0, 0.5505], ["Si", 0.6655, 0.1656, 0.5508], ["Si", 0.8338, 0.5004, 0.5511], ["Si", 0.9995, 0.8337, 0.5509], ["Si", 0.0003, 0.3328, 0.5508], ["C", 0.1667, 0.5, 0.537], ["C", 0.3333, 0.8333, 0.537], ["C", 0.1667, 1.0, 0.537], ["C", 0.3333, 0.3333, 0.537], ["C", 0.5, 0.6667, 0.537], ["C", 0.5, 0.1667, 0.537], ["C", 0.6667, 0.5, 0.537], ["C", 0.8333, 0.8333, 0.537], ["C", 0.6667, 1.0, 0.537], ["C", 0.8333, 0.3333, 0.537], ["C", 0.0, 0.6667, 0.537], ["C", 0.0, 0.1667, 0.537], ["Si", 0.1667, 0.5, 0.495], ["Si", 0.3333, 0.8333, 0.495], ["Si", 0.1667, 1.0, 0.495], ["Si", 0.3333, 0.3333, 0.495], ["Si", 0.5, 0.6667, 0.495], ["Si", 0.5, 0.1667, 0.495], ["Si", 0.6667, 0.5, 0.495], ["Si", 0.8333, 0.8333, 0.495], ["Si", 0.6667, 1.0, 0.495], ["Si", 0.8333, 0.3333, 0.495], ["Si", 0.0, 0.6667, 0.495], ["Si", 0.0, 0.1667, 0.495], ["C", 0.1667, 0.6667, 0.4811], ["C", 0.3333, 0.0, 0.4811], ["C", 0.1667, 0.1667, 0.4811], ["C", 0.3333, 0.5, 0.4811], ["C", 0.5, 0.8333, 0.4811], ["C", 0.5, 0.3333, 0.4811], ["C", 0.6667, 0.6667, 0.4811], ["C", 0.8333, 0.0, 0.4811], ["C", 0.6667, 0.1667, 0.4811], ["C", 0.8333, 0.5, 0.4811], ["C", 0.0, 0.8333, 0.4811], ["C", 0.0, 0.3333, 0.4811], ["Si", 0.1667, 0.6667, 0.4393], ["Si", 0.3333, 0.0, 0.4393], ["Si", 0.1667, 0.1667, 0.4393], ["Si", 0.3333, 0.5, 0.4393], ["Si", 0.5, 0.8333, 0.4393], ["Si", 0.5, 0.3333, 0.4393], ["Si", 0.6667, 0.6667, 0.4393], ["Si", 0.8333, 0.0, 0.4393], ["Si", 0.6667, 0.1667, 0.4393], ["Si", 0.8333, 0.5, 0.4393], ["Si", 0.0, 0.8333, 0.4393], ["Si", 0.0, 0.3333, 0.4393], ["C", 1.0, 0.5, 0.4255], ["C", 0.1667, 0.8333, 0.4255], ["C", 0.0, 0.0, 0.4255], ["C", 0.1667, 0.3333, 0.4255], ["C", 0.3333, 0.6667, 0.4255], ["C", 0.3333, 0.1667, 0.4255], ["C", 0.5, 0.5, 0.4255], ["C", 0.6667, 0.8333, 0.4255], ["C", 0.5, 1.0, 0.4255], ["C", 0.6667, 0.3333, 0.4255], ["C", 0.8333, 0.6667, 0.4255], ["C", 0.8333, 0.1667, 0.4255], ["Si", 1.0, 0.5, 0.3836], ["Si", 0.1667, 0.8333, 0.3836], ["Si", 0.0, 0.0, 0.3836], ["Si", 0.1667, 0.3333, 0.3836], ["Si", 0.3333, 0.6667, 0.3836], ["Si", 0.3333, 0.1667, 0.3836], ["Si", 0.5, 0.5, 0.3836], ["Si", 0.6667, 0.8333, 0.3836], ["Si", 0.5, 1.0, 0.3836], ["Si", 0.6667, 0.3333, 0.3836], ["Si", 0.8333, 0.6667, 0.3836], ["Si", 0.8333, 0.1667, 0.3836], ["C", 0.1667, 0.6667, 0.3696], ["C", 0.3333, 0.0, 0.3696], ["C", 0.1667, 0.1667, 0.3696], ["C", 0.3333, 0.5, 0.3696], ["C", 0.5, 0.8333, 0.3696], ["C", 0.5, 0.3333, 0.3696], ["C", 0.6667, 0.6667, 0.3696], ["C", 0.8333, 0.0, 0.3696], ["C", 0.6667, 0.1667, 0.3696], ["C", 0.8333, 0.5, 0.3696], ["C", 0.0, 0.8333, 0.3696], ["C", 0.0, 0.3333, 0.3696], ["H", 0.1667, 0.6667, 0.346], ["H", 0.3333, 0.0, 0.346], ["H", 0.1667, 0.1667, 0.346], ["H", 0.3333, 0.5, 0.346], ["H", 0.5, 0.8333, 0.346], ["H", 0.5, 0.3333, 0.346], ["H", 0.6667, 0.6667, 0.346], ["H", 0.8333, 0.0, 0.346], ["H", 0.6667, 0.1667, 0.346], ["H", 0.8333, 0.5, 0.346], ["H", 0.0, 0.8333, 0.346], ["H", 0.0, 0.3333, 0.346], ["Si", 0.9957, 0.4937, 0.9994], ["Si", 0.1662, 0.8331, 0.9997], ["Si", 0.0013, 0.0063, 0.0003], ["Si", 0.1758, 0.3396, 0.0014], ["Si", 0.3302, 0.6692, 0.001], ["Si", 0.329, 0.1606, 0.0003], ["Si", 0.5008, 0.5078, 0.0012], ["Si", 0.6624, 0.8321, 0.9993], ["Si", 0.5063, 0.0035, 0.9993], ["Si", 0.6618, 0.3377, 0.0012], ["Si", 0.837, 0.6653, 0.0001], ["Si", 0.8355, 0.1686, 0.9996], ["C", 0.1606, 0.6645, 0.0137], ["C", 0.3352, 0.9982, 0.0134], ["C", 0.1678, 0.1676, 0.0144], ["C", 0.3362, 0.5063, 0.0154], ["C", 0.5, 0.8354, 0.014], ["C", 0.4936, 0.3338, 0.0139], ["C", 0.671, 0.6694, 0.0138], ["C", 0.8311, 0.9998, 0.0132], ["C", 0.6693, 0.1717, 0.0134], ["C", 0.8329, 0.4992, 0.0143], ["C", 0.0011, 0.8371, 0.0132], ["C", 0.0031, 0.333, 0.0138], ["Si", 0.165, 0.6659, 0.0555], ["Si", 0.3337, 0.9993, 0.0555], ["Si", 0.1669, 0.1665, 0.0559], ["Si", 0.3339, 0.5012, 0.0563], ["Si", 0.5002, 0.8339, 0.0556], ["Si", 0.4981, 0.3332, 0.0558], ["Si", 0.6677, 0.6674, 0.0556], ["Si", 0.8326, 0.9997, 0.0554], ["Si", 0.6673, 0.1674, 0.0555], ["Si", 0.8336, 0.5, 0.0558], ["Si", 0.0002, 0.8341, 0.0554], ["Si", 0.0005, 0.3334, 0.0556], ["C", 0.1667, 0.5, 0.0695], ["C", 0.3333, 0.8333, 0.0695], ["C", 0.1667, 1.0, 0.0695], ["C", 0.3333, 0.3333, 0.0695], ["C", 0.5, 0.6667, 0.0695], ["C", 0.5, 0.1667, 0.0695], ["C", 0.6667, 0.5, 0.0695], ["C", 0.8333, 0.8333, 0.0695], ["C", 0.6667, 1.0, 0.0695], ["C", 0.8333, 0.3333, 0.0695], ["C", 0.0, 0.6667, 0.0695], ["C", 0.0, 0.1667, 0.0695], ["Si", 0.1667, 0.5, 0.1114], ["Si", 0.3333, 0.8333, 0.1114], ["Si", 0.1667, 1.0, 0.1114], ["Si", 0.3333, 0.3333, 0.1114], ["Si", 0.5, 0.6667, 0.1114], ["Si", 0.5, 0.1667, 0.1114], ["Si", 0.6667, 0.5, 0.1114], ["Si", 0.8333, 0.8333, 0.1114], ["Si", 0.6667, 1.0, 0.1114], ["Si", 0.8333, 0.3333, 0.1114], ["Si", 0.0, 0.6667, 0.1114], ["Si", 0.0, 0.1667, 0.1114], ["C", 0.1667, 0.6667, 0.1254], ["C", 0.3333, 0.0, 0.1254], ["C", 0.1667, 0.1667, 0.1254], ["C", 0.3333, 0.5, 0.1254], ["C", 0.5, 0.8333, 0.1254], ["C", 0.5, 0.3333, 0.1254], ["C", 0.6667, 0.6667, 0.1254], ["C", 0.8333, 0.0, 0.1254], ["C", 0.6667, 0.1667, 0.1254], ["C", 0.8333, 0.5, 0.1254], ["C", 0.0, 0.8333, 0.1254], ["C", 0.0, 0.3333, 0.1254], ["Si", 0.1667, 0.6667, 0.1672], ["Si", 0.3333, 0.0, 0.1672], ["Si", 0.1667, 0.1667, 0.1672], ["Si", 0.3333, 0.5, 0.1672], ["Si", 0.5, 0.8333, 0.1672], ["Si", 0.5, 0.3333, 0.1672], ["Si", 0.6667, 0.6667, 0.1672], ["Si", 0.8333, 0.0, 0.1672], ["Si", 0.6667, 0.1667, 0.1672], ["Si", 0.8333, 0.5, 0.1672], ["Si", 0.0, 0.8333, 0.1672], ["Si", 0.0, 0.3333, 0.1672], ["C", 1.0, 0.5, 0.181], ["C", 0.1667, 0.8333, 0.181], ["C", 0.0, 0.0, 0.181], ["C", 0.1667, 0.3333, 0.181], ["C", 0.3333, 0.6667, 0.181], ["C", 0.3333, 0.1667, 0.181], ["C", 0.5, 0.5, 0.181], ["C", 0.6667, 0.8333, 0.181], ["C", 0.5, 1.0, 0.181], ["C", 0.6667, 0.3333, 0.181], ["C", 0.8333, 0.6667, 0.181], ["C", 0.8333, 0.1667, 0.181], ["Si", 1.0, 0.5, 0.2229], ["Si", 0.1667, 0.8333, 0.2229], ["Si", 0.0, 0.0, 0.2229], ["Si", 0.1667, 0.3333, 0.2229], ["Si", 0.3333, 0.6667, 0.2229], ["Si", 0.3333, 0.1667, 0.2229], ["Si", 0.5, 0.5, 0.2229], ["Si", 0.6667, 0.8333, 0.2229], ["Si", 0.5, 1.0, 0.2229], ["Si", 0.6667, 0.3333, 0.2229], ["Si", 0.8333, 0.6667, 0.2229], ["Si", 0.8333, 0.1667, 0.2229], ["C", 0.1667, 0.6667, 0.2369], ["C", 0.3333, 0.0, 0.2369], ["C", 0.1667, 0.1667, 0.2369], ["C", 0.3333, 0.5, 0.2369], ["C", 0.5, 0.8333, 0.2369], ["C", 0.5, 0.3333, 0.2369], ["C", 0.6667, 0.6667, 0.2369], ["C", 0.8333, 0.0, 0.2369], ["C", 0.6667, 0.1667, 0.2369], ["C", 0.8333, 0.5, 0.2369], ["C", 0.0, 0.8333, 0.2369], ["C", 0.0, 0.3333, 0.2369], ["H", 0.1667, 0.6667, 0.2605], ["H", 0.3333, 0.0, 0.2605], ["H", 0.1667, 0.1667, 0.2605], ["H", 0.3333, 0.5, 0.2605], ["H", 0.5, 0.8333, 0.2605], ["H", 0.5, 0.3333, 0.2605], ["H", 0.6667, 0.6667, 0.2605], ["H", 0.8333, 0.0, 0.2605], ["H", 0.6667, 0.1667, 0.2605], ["H", 0.8333, 0.5, 0.2605], ["H", 0.0, 0.8333, 0.2605], ["H", 0.0, 0.3333, 0.2605], ["Sm", 0.856, 0.8647, 0.7981], ["O", 0.8357, 0.6776, 0.6434], ["O", 0.1413, 0.6337, 0.7609], ["Y", 0.5798, 0.0418, 0.8053], ["O", 0.8935, 0.4158, 0.8032], ["O", 0.392, 0.8187, 0.8094], ["Y", 0.2314, 0.3489, 0.8656], ["Y", 0.5083, 0.7807, 0.6738], ["O", 0.5163, 0.2159, 0.8011], ["Sm", 0.0116, 0.2875, 0.6721], ["O", 0.8601, 0.4856, 0.9032], ["O", 0.653, 0.8216, 0.9629], ["O", 0.5048, 0.5239, 0.9648], ["O", 0.6962, 0.4357, 0.8501], ["O", 0.6883, 0.4501, 0.7519], ["O", 0.3368, 0.824, 0.6991], ["O", 0.1044, 0.4813, 0.7034], ["O", 0.9957, 0.7993, 0.9032], ["O", 0.1618, 0.901, 0.8225], ["O", 0.4324, 0.6726, 0.7515], ["Sm", 0.3538, 0.9732, 0.9325], ["O", 0.8937, 0.6789, 0.7896], ["O", 0.6716, 0.3314, 0.6424], ["O", 0.3224, 0.6724, 0.9657], ["O", 0.6416, 0.6787, 0.6934], ["Sm", 0.0819, 0.0355, 0.7355], ["Y", 0.1031, 0.6487, 0.6754], ["Y", 0.0733, 0.6718, 0.8042], ["O", 0.0104, 0.2798, 0.846], ["Sm", 0.0417, 0.2149, 0.9348], ["O", 0.4269, 0.4153, 0.7226], ["Y", 0.0471, 0.6491, 0.9316], ["O", 0.5237, 0.0157, 0.963], ["O", 0.7111, 0.9885, 0.6932], ["Sm", 0.6228, 0.6296, 0.7417], ["O", 0.4754, 0.2103, 0.691], ["Sm", 0.7946, 0.6497, 0.8757], ["O", 0.3444, 0.5769, 0.8504], ["Sm", 0.2892, 0.7566, 0.8617], ["O", 0.0564, 0.1147, 0.8898], ["O", 0.7818, 0.0428, 0.7993], ["Sm", 0.5215, 0.2239, 0.7392], ["O", 0.3262, 0.6634, 0.6441], ["Sm", 0.441, 0.6452, 0.9307], ["O", 0.4862, 0.984, 0.6441], ["Sm", 0.5049, 0.2035, 0.8637], ["Y", 0.4108, 0.6179, 0.8035], ["O", 0.8541, 0.6642, 0.9636], ["O", 0.8439, 0.1746, 0.9631], ["O", 0.7402, 0.2517, 0.7154], ["O", 0.2779, 0.7289, 0.9104], ["Sm", 0.2864, 0.9892, 0.6739], ["Y", 0.7582, 0.2882, 0.9348], ["Y", 0.7617, 0.0642, 0.7386], ["Y", 0.3426, 0.8235, 0.7471], ["O", 0.8596, 0.2139, 0.9012], ["O", 0.8801, 0.8693, 0.8493], ["Sm", 0.8582, 0.8693, 0.6749], ["Y", 0.7027, 0.4623, 0.8009], ["O", 0.1658, 0.8326, 0.963], ["O", 0.3232, 0.1436, 0.9634], ["O", 0.663, 0.7072, 0.9035], ["O", 0.3234, 0.1636, 0.6413], ["O", 0.8221, 0.1663, 0.6418], ["O", 0.295, 0.2008, 0.8471], ["O", 0.0026, 0.0229, 0.9634], ["Y", 0.9988, 0.2625, 0.7967], ["O", 0.9997, 0.479, 0.6433], ["O", 0.2025, 0.3489, 0.966], ["O", 0.3232, 0.4021, 0.9095], ["O", 0.1417, 0.2237, 0.7037], ["O", 0.235, 0.4089, 0.7892], ["O", 0.0746, 0.9047, 0.6977], ["Y", 0.3448, 0.3245, 0.6743], ["O", 0.1575, 0.8191, 0.6413], ["Y", 0.1151, 0.9667, 0.8676], ["O", 0.6193, 0.6318, 0.7968], ["Sm", 0.8416, 0.0646, 0.865], ["O", 0.6649, 0.1303, 0.8503], ["O", 0.672, 0.8342, 0.6412], ["Y", 0.4516, 0.3366, 0.9398], ["O", 0.9759, 0.4732, 0.9628], ["O", 0.0571, 0.6158, 0.8525], ["O", 0.5028, 0.4895, 0.6438], ["Sm", 0.6972, 0.5033, 0.6748], ["Sm", 0.9151, 0.4638, 0.7389], ["O", 0.9694, 0.2675, 0.7492], ["Y", 0.6537, 0.1545, 0.6713], ["O", 0.2851, 0.0403, 0.7537], ["Sm", 0.8378, 0.8262, 0.9386], ["O", 0.3248, 0.9783, 0.8796], ["O", 0.0016, 0.0224, 0.6419], ["O", 0.8302, 0.8905, 0.7447], ["O", 0.1874, 0.3375, 0.6423], ["O", 0.5344, 0.2207, 0.912], ["Sm", 0.2309, 0.4367, 0.7385], ["O", 0.9014, 0.5823, 0.6999], ["Y", 0.2686, 0.1071, 0.8009], ["Y", 0.8828, 0.3897, 0.8605], ["O", 0.5549, 0.028, 0.7561], ["O", 0.6452, 0.3486, 0.9655], ["O", 0.0631, 0.0839, 0.7871]]}, "definitions": "The barrier for holes is the channel's valence edge less the insulator's, and that for electrons is the insulator's conduction edge less the channel's. By our own rule, the glass's valence edge passes over one filled level for every 20 anions, which in oxides usually puts it 0.2 to 0.7 eV under the highest, and with nitrogen can put it further. Its conduction edge passes over up to as many empty levels that are spread over fewer than ten atoms.", "notes_on_the_results": {"caveats": ["Half or more of this design's stacks partly crystallised, so its mean barriers aren't those of a wholly amorphous insulator."]}, "run_times": ["r²SCAN and HSE06 on the channel's crystal in our DFT code (8 atoms): 8 s on 16 vCPUs (Intel Xeon).", "melt, quench and vibrations of the glass with PET-MAD, 6 runs (95 atoms): 977 to 1,296 s each on 4 vCPUs (AMD EPYC, Intel Xeon).", "r²SCAN relaxation of the glass in our DFT code, 6 runs (95 atoms): 99 to 874 s each on 16 vCPUs (AMD EPYC, Intel Xeon).", "levels of the glass in our DFT code, once with HSE06 and twice with dielectric-dependent PBE0, 6 runs (95 atoms): 330 to 660 s each on 16 vCPUs (Intel Xeon).", "melt and quench of the insulator on the channel with PET-MAD, 10 runs (270 atoms): 1,157 to 1,485 s each on 16 vCPUs (AMD EPYC).", "r²SCAN relaxation of the stack in our DFT code, 10 runs (366 atoms): 312 to 832 s each on 16 vCPUs (Intel Xeon)."]}